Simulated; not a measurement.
{"formula": "Rb2SrP2O7", "space_group": "C2/c", "property": "Seebeck coefficient against doping and temperature", "of": {"carriers": "holes"}, "method": {"name": "Boltzmann equation at a constant relaxation time, on r²SCAN's bands with spin–orbit coupling", "program": "The DFT code and BoltzTraP2 26.3.1", "known_error": "In our only tests with gaps over 1 eV in r²SCAN, on three oxides and TiCoSb, whose gaps reach 2.2 eV, it fell short of all 14 measured coefficients, typically by a third. Our checks add no k-points between the lines that a note describes, so a value can occasionally be off by several times what they show, above all where many bands cross near an edge, as in a supercell."}, "notes": ["Each mass is that of one parabolic band with as many holes and the same conductivity or Seebeck coefficient.", "The values without an axis are for grains of all orientations side by side. In so low a symmetry the axes are the conductivity's principal ones, which are found anew at each doping and temperature.", "While one sign of carrier conducts, the coefficient depends on how the relaxation time changes with energy, and not on its length. The second set of values has scattering in proportion to the density of states, which in doped crystals missed measurements by more, nearly always falling short, and sometimes had the wrong sign.", "Doping only moves the Fermi level in the static crystal's bands, which is crude at 10²¹ per cm³. Phonon drag and polarons are left out, and whether the crystal can be so doped or so heated isn't calculated.", "The remaining notes are on the crystal's structure and ground state.", "The gap in r²SCAN is typically 20 to 30% too narrow, by our tests."], "caution": "Some of these results are doubtful; see the notes after them.", "values": {"net_doping_per_cm3": [1e+18, 1e+19, 1e+20, 1e+21], "seebeck_coefficient_microvolt_per_K": {"300 K": [709, 511, 315, 140], "600 K": [795, 597, 399, 206], "900 K": [828, 629, 431, 232]}, "seebeck_coefficient_with_scattering_by_density_of_states_microvolt_per_K": {"300 K": [646, 448, 253, 77], "600 K": [739, 541, 343, 152], "900 K": [788, 589, 391, 195]}, "seebeck_coefficient_by_axis_microvolt_per_K": {"best conducting": {"300 K": [707, 509, 313, 138], "600 K": [793, 594, 397, 203], "900 K": [826, 627, 429, 230]}, "second": {"300 K": [708, 510, 314, 134], "600 K": [790, 592, 394, 200], "900 K": [823, 624, 426, 228]}, "third": {"300 K": [754, 556, 370, 243], "600 K": [860, 661, 463, 265], "900 K": [870, 671, 473, 272]}}, "conductivity_over_relaxation_time_1e18_per_ohm_m_s": {"300 K": [0.0048, 0.048, 0.47, 3.9], "600 K": [0.003, 0.03, 0.3, 2.7], "900 K": [0.0021, 0.021, 0.21, 1.9]}, "conductivity_over_relaxation_time_by_axis_1e18_per_ohm_m_s": {"best conducting": {"300 K": [0.0073, 0.073, 0.71, 5.8], "600 K": [0.0045, 0.045, 0.44, 4.0], "900 K": [0.0031, 0.031, 0.3, 2.8]}, "second": {"300 K": [0.0067, 0.067, 0.65, 5.4], "600 K": [0.004, 0.04, 0.4, 3.6], "900 K": [0.0027, 0.027, 0.27, 2.5]}, "third": {"300 K": [0.00048, 0.0048, 0.046, 0.46], "600 K": [0.00052, 0.0052, 0.052, 0.53], "900 K": [0.00046, 0.0046, 0.046, 0.46]}}, "fermi_level_below_the_valence_band_top_eV": {"300 K": [-0.15, -0.09, -0.03, 0.04], "600 K": [-0.37, -0.25, -0.13, -0.01], "900 K": [-0.61, -0.44, -0.26, -0.07]}, "conductivity_mass_in_electron_masses": {"300 K": [5.9, 5.9, 6.0, 7.2], "600 K": [9.4, 9.4, 9.5, 10], "900 K": [13, 13, 14, 15]}, "seebeck_mass_in_electron_masses": {"300 K": [5.3, 5.3, 5.3, 5.5], "600 K": [5.2, 5.2, 5.2, 5.0], "900 K": [4.4, 4.4, 4.4, 4.2]}, "highest_power_factor_over_relaxation_time_1e10_W_per_m_K2_s": {"300 K": 7.8, "600 K": 11, "900 K": 10}, "doping_at_that_power_factor_per_cm3": {"300 K": 8e+20, "600 K": 1e+21, "900 K": 1e+21}, "seebeck_coefficient_at_that_power_factor_microvolt_per_K": {"300 K": 155, "600 K": 206, "900 K": 232}, "gap_of_these_bands_eV": 5.53}, "structure": {"cell": {"a": 10.293, "b": 5.884, "c": 13.477, "beta": 107.02}, "sites": [["Rb", "8f", 0.149, 0.2182, 0.6664], ["Sr", "4c", 0.25, 0.25, 0], ["P", "8f", 0.0268, 0.2743, 0.3648], ["O", "4e", 0, 0.1575, 0.25], ["O", "8f", 0.1007, 0.5023, 0.8643], ["O", "8f", 0.115, 0.3058, 0.1234], ["O", "8f", 0.1103, 0.0943, 0.4357]], "relaxed_in": "r²SCAN", "starting_structure": "a measured one from the Crystallography Open Database"}, "ground_state": {"method": "r²SCAN", "program": "dft", "energy_above_hull_meV_per_atom": 0, "magnetic_order": "none"}, "notes_on_the_results": {"notes": ["The holes are so heavy that they may hop rather than move in bands, which the calculation assumes.", "The bands have a gap of 5.53 eV, against a gap of 5.53 eV without spin–orbit coupling.", "The sums count the calculated bands' states within 1.2 eV of the band edges, with BoltzTraP2's limit on the Fermi function's argument (fd._FD_XMAX) set to 60. For the second set, our script finds the mean squared velocity at each energy in bins of 0.005 meV, on up to eight randomly shifted k-meshes.", "BoltzTraP2 interpolated the bands from 897 k-points that symmetry leaves distinct, and misses further points near the edges by about 1 meV. The crystal's lattice planes lie up to 12.9 Å apart, so each k-point near a band edge was put on a line of 16 across the zone, at right angles to those planes. As a check, the sums were repeated with lines of half as many, and with a Fourier series that is smoother from one line to the next, each time with other random shifts. That changes the given tables of Seebeck coefficients and conductivities by 3% or less, with a coefficient's size taken as at least 86 μV/K and at most 500.", "The highest power factor is sought among the dopings of 10¹⁷ to 10²¹ per cm³ that give the coefficient the carriers' own sign, and leave the Fermi level within 0.5 eV of the gap. At 600 and 900 K it is still rising at one of those limits."]}, "run_times": {"this_property": ["r²SCAN+SOC single point with band energies, 3 runs (24 atoms, 30 k-points): from 23 s (bands at 5 k-points) to 91 s (bands at 65 k-points) on 16 vCPUs (Intel Xeon), summing to 3.2 min.", "r²SCAN+SOC single point with band energies, 4 runs (24 atoms, 30 k-points): from 2.6 min (bands at 205 k-points) to 4.4 min (bands at 206 k-points) on 16 vCPUs (Intel Xeon), summing to 13 min.", "BoltzTraP2, band interpolation and Boltzmann transport, 3 runs (24 atoms, 14 bands): from 23 s (453 irreducible k-points) to 38 s (897 irreducible k-points) on 4 vCPUs (AMD EPYC), summing to 96 s.", "Together these used 4.4 vCPU-hours."]}}